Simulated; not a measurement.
{"defect": "a regular Si atom, as a place where a carrier may trap itself", "place": "0.6 Å into the amorphous Si₄O₅N₂ from interface 1, Si(001) under Si₄O₅N₂", "stack": "Si₄O₅N₂ on Si(001)", "series": ["regular sites of one stack as traps, in a stack of Si₄O₅N₂ on Si(001)"], "model": "The clean cell has 236 atoms and is 11.5 × 11.5 Å in the plane. It repeats 18 Å of Si and 11 Å of amorphous Si₄O₅N₂, with no vacuum. In the plane the Si has r²SCAN's lattice constant (a = 5.444 Å). The film is one small, fully bonded network of about 2.4 g/cm³, which stands in for the glass. The channel's atoms with one, two and three bonds to O or N number 4, 4 and 1 at interface 1, and 4, 5 and 3 at interface 2. The cell is one of 48 networks that were annealed by switching bonds under a model of springs, with six H atoms on chosen sorts of site. The learned potential PET-MAD relaxed the lowest, and r²SCAN chose among eight for a low energy, a clean gap, a small field in the channel and a usual density. The cell was aged until 47 anneals and pushes with PET-MAD proposed nothing that r²SCAN put 0.01 eV lower. r²SCAN then relaxed its atoms and its period. A real interface has many local structures, and this is only one.", "method": "Plane-wave PAW DFT in our DFT code, with waves that fade out about a cutoff of 510 eV and end at 561, the one k-point (¼, ¼, ¼) and 0.01 eV of Gaussian smearing. The meta-GGA r²SCAN and the screened hybrid HSE06 each relaxed all the atoms, at a fixed lattice. The learned potential PET-MAD, which knows no charge, relaxed 38 starts near this site and proposed 8 forms. Rough neutral single points, and then the relaxed states' orbitals, suggested which charges could be stable with the Fermi level between about -1.6 and 2.7 eV on HSE06's scale below. No charge past ±4 was tried, nor past ±2 in a cell that differs from the clean one only by an O atom or an added H. r²SCAN relaxed the likeliest forms, and some that were built by rule, with the charge 0 or −1. In each charge that it held, it also relaxed any new form among the lowest two that another learned potential found from those forms and 32 or more distortions. That search had two rounds, whose starts and forms are counted together, repeats included. The second had more and other distortions, and handed up to twice as many forms to r²SCAN. HSE06 relaxed the lowest of them and further starts, with the charge 0 or −1. Each charge's lowest state was then solved again, in every functional, with a free spin and a search for lower electronic states. A charge counts only if it stays at the defect. Its periodic images are removed by this study's own solution of Komsa and Pasquarello's model, with a Gaussian charge and a fitted dipole between layers of calculated permittivity, lined up at the far atoms. As a check, HSE06 relaxed each state again in a cell of twice the area, without that search. A layer's band edges are calculated apart, in the same functional on a k-mesh, and lined up by the potential at its inner atoms. They are the bulk material's, and lack a thin layer's confinement, though a monolayer's are those of the lone sheet. A crystal's have r²SCAN's shift from spin–orbit coupling, which nothing else has, and a glass's lie in the tails of its bands. No energy has vibrations or temperature.", "known_errors": "Against 10 measured levels of dangling bonds at Si and SiC under SiO₂, HSE06 was 0.58 eV off on average (28% of the gap). That failed our check, as it did no better between like cases than predicting no change. On Si its +1/0 levels were on average 0.31 eV too low (28%), and its 0/−1 levels 0.13 eV too high (12%). On SiC those of a C adatom over a second-layer C, which may not be the measured centre, were 2.01 eV too high (62%). Against 46 measured levels of main-group defects in bulk crystals, placed in the middle of such stacks' channels, HSE06 gave a value for 43, and was 0.13 eV off on average (7% of the gap). That missed our marks, but beat predicting no change between like cases. Against 24 measured levels of transition metals placed likewise, HSE06 was 0.18 eV off on average (13% of the gap). That passed our check. Against 9 measured levels in insulators, which are less surely assigned, HSE06 gave a value for 7, and was 0.54 eV off on average (8% of the insulator's calculated gap), mostly too low. That missed our marks, but beat predicting no change between like cases. Against 36 measured valence offsets at insulators, HSE06 was 0.73 eV off on average (36% of their size), mostly too low. That missed our marks, but beat predicting no change between like cases. HSE06's isotropic hyperfine couplings were a median of 22% from 9 measured ones. That missed our marks, but beat predicting no change between like cases. A 4×4 k-mesh moved r²SCAN's formation energies of seven defects by up to 0.03 eV (about 1%) in a stack on Si that is 12 Å wide, and a Si vacancy's by 0.18 eV (about 5%) in one of 11 Å. The search for forms had one round unless the method says two, and it can miss a lower one, above all in a glass. After one round, a harder search put some charge over 0.1 eV lower in r²SCAN in 18 of 70 random defects, by 0.55 eV on average (19% of those formation energies) and up to 1.3. After two, a third round did so in 8 of 50 others, by 0.47 eV on average (23% of those formation energies) and up to 1.0. A state with fewer than two unpaired electrons had our DFT code's light search for lower electronic states, and its standard one lowered none of 180 such states. In 139 defects, VASP's r²SCAN levels on the same structures differed by 0.02 eV on average (0.8% of the first layer's HSE06 gap).", "notes": ["The clean stack has this site as it stands, so the formation energies are only those of charging or reshaping it.", "None of the other charges that were tried gave HSE06 a deep level in that range. This cell can't show a shallow level.", "The defect may have further levels in its own layer's wider gap, since a charge whose orbital lies in the bands of Si can't be kept on it here."], "conventions": "Edges, levels and orbitals count from each functional's own valence edge of Si, where that layer comes nearest to the defect. A formation energy has the Fermi level there. Atoms keep their numbers in the clean stack. The near atoms' places count from the defect's centre, with z across the layers. Each is at its periodic image nearest that, so a bond may cross the cell's edge. An IAO charge is an atom's charge in our DFT code's intrinsic atomic orbitals.", "the_site_in_the_clean_stack_in_HSE06": {"atoms": [{"atom": "Si182", "bonds_angstrom": ["O 1.609", "O 1.623", "O 1.635", "N 1.778"], "bond_angles_degrees": [100.8, 101.3, 102.9, 106.8, 117.8, 128.5], "iao_charge": 1.71}]}, "band_edges_eV": {"HSE06": {"Si": {"valence": 0.0, "conduction": 1.13}, "amorphous Si₄O₅N₂": {"valence": -2.47, "conduction": 3.53}}, "HISS": {"Si": {"valence": 0.0, "conduction": 1.41}, "amorphous Si₄O₅N₂": {"valence": -2.8, "conduction": 4.06}}, "TASK": {"Si": {"valence": 0.0, "conduction": 1.0}, "amorphous Si₄O₅N₂": {"valence": -2.35, "conduction": 4.27}}, "r²SCAN": {"Si": {"valence": 0.0, "conduction": 0.76}, "amorphous Si₄O₅N₂": {"valence": -2.08, "conduction": 2.96}}, "G₀W₀ from HSE06, in the bulk crystal, on HSE06's scale, with no like correction to the defect's levels": {"known_error": "G₀W₀'s edges aren't shown to be better than the hybrids'. It has no vertex terms or vibrations, its gap of Si is 1.41 eV, or 26% over the 1.12 measured at room temperature, and a start from r²SCAN made seven crystals' gaps 6 to 15% narrower.", "Si": {"valence": -0.55, "conduction": 0.86}}}, "lowest held charges as the Fermi level rises through the gap of Si": {"HSE06": ["0"], "HISS": ["0"], "TASK": ["0"], "r²SCAN": ["0"]}, "charge_states": [{"charge": "0", "formation_energy_eV": {"HSE06": 0.0, "HISS": 0.0, "r²SCAN": 0.0}, "in_HSE06": {"net_spin_moment_mu_B": 0, "atoms": [{"atom": "Si182", "bonds_angstrom": {"O188": 1.609, "O205": 1.623, "O199": 1.635, "N125": 1.778}, "bond_angles_degrees": [100.8, 101.3, 102.9, 106.8, 117.8, 128.5], "iao_charge": 1.71, "iao_charge_in_the_clean_stack": 1.71}], "largest_move_of_a_host_atom_angstrom": {"within 5 Å": 0.0, "beyond": 0.0}, "included_correction_for_periodic_images_eV": 0.0, "near_atoms_angstrom": {"Si182": [0.0, 0.0, 0.0], "O188": [0.51, -0.29, 1.5], "O205": [-0.86, 1.35, -0.26], "O199": [1.4, 0.16, -0.83], "N125": [-1.26, -1.25, -0.17], "Si114": [-1.27, 1.85, -1.81], "Si163": [-2.36, -1.27, 1.19], "Si167": [0.15, -1.41, 2.63], "Si115": [2.17, 1.27, -1.85], "Si113": [-1.32, -2.63, -1.28], "N140": [-1.53, -1.43, 2.74], "Si106": [0.44, 1.27, -3.32], "O213": [3.34, -1.48, -0.06], "Si108": [0.72, -2.61, -2.54], "O211": [0.66, -2.9, 2.23], "N136": [2.39, 2.83, -1.18], "N132": [-3.42, -0.07, 1.97]}}, "change of HSE06's formation energy in a cell of twice the area, eV": 0.0, "higher_forms_without_the_electronic_search": {"r²SCAN": [{"eV_higher": 1.24, "net_spin_moment_mu_B": 0, "new_bonds_angstrom": {"Si100–O199": 1.67, "Si115–Si182": 2.57}, "broken_bonds_angstrom": {"Si100–Si115": 3.01, "Si182–O199": 3.7}}]}}], "charges_tried_and_not_held": {"HSE06": {"−1": "an electron lay in the stack's own empty states, wholly or in part"}, "r²SCAN": {"−1": "an electron lay in the stack's own empty states, wholly or in part"}}, "run_times": ["r²SCAN relaxation in our DFT code, 5 runs (236 atoms): 57 to 251 s each on 16 vCPUs (AMD EPYC, Intel Xeon).", "search of the defect's forms with the learned potential PET-MAD, 2 runs (236 atoms): 299 to 327 s each on 16 vCPUs (AMD EPYC).", "r²SCAN single point with a search for lower states in our DFT code, 2 runs (236 atoms): 93 to 168 s each on 16 vCPUs (AMD EPYC, Intel Xeon).", "r²SCAN rough single points on the proposed forms in our DFT code (236 atoms): 106 s on 16 vCPUs (Intel Xeon).", "relaxations with a learned potential, and not DFT, 2 runs (236 atoms): 7 to 14 s each on one shared H100.", "HSE06 relaxation in our DFT code (236 atoms): 245 s on 16 vCPUs (AMD EPYC).", "HSE06 single point with a search for lower states in our DFT code, 2 runs (236 atoms): 29 to 34 s each on one H200.", "HSE06 relaxation in our DFT code, 4 runs (236 to 472 atoms): 18 to 36 s each on one H200.", "HISS single point with a search for lower states in our DFT code, 2 runs (236 atoms): 48 to 60 s each on one H200.", "TASK single point with a search for lower states in our DFT code, 2 runs (236 atoms): 90 to 100 s each on 16 vCPUs (AMD EPYC)."]}